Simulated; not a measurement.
{"formula": "Pb2O3", "space_group": "R-3", "property": "relaxed structure and formation energy", "method": {"name": "r²SCAN+rVV10", "program": "dft", "known_error": "On layered crystals in our tests, it missed measured formation enthalpies by 0.08 eV per atom and volumes by 1.9% on average. Its competing phases and elements may have used any of our builds. Put on one zero, their energies agreed within 0.13 meV per atom in nine of ten, but about one magnetic run in fifty ended in another state."}, "notes": ["The values with spin–orbit coupling rest on a further run, with no atom moved. All the others leave it out. In our tests on four compounds of Pb, formation energies lay 0.12 eV per atom below measured enthalpies on average without the coupling, and 0.03 below with it.", "The hull is built from a list of measured and predicted phases of these elements, in the same method. Most of those were relaxed by a learned potential and then loosely by DFT, which in a few left the potential's cell as it was.", "Without spin–orbit coupling, which lowers free atoms of Tl, Pb, Bi and Po, the cohesive energy is too high.", "A label such as Pb1 counts that element's sites, in the structure's order.", "The formation energy is relative to fcc Pb and O₂ molecules.", "The gap in r²SCAN+rVV10 is typically 20 to 30% too narrow, by our tests."], "values": {"formation_energy_eV_per_atom": -1.114, "energy_above_hull_meV_per_atom": 38, "cohesive_energy_eV_per_atom": 4.06, "band_gap_eV": 1.67, "gap_is_direct": false, "least_direct_gap_eV": 2.04, "density_g_per_cm3": 9.08, "volume_Å3_per_atom": 16.9, "magnetic_order": "none", "formation_energy_with_spin_orbit_eV_per_atom": -1.01, "band_gap_with_spin_orbit_eV": 1.61, "least_direct_gap_with_spin_orbit_eV": 1.99, "dimensions_of_bonding": 2, "is_polar": false, "nearest_neighbours_Å": {"Pb–O": 2.17}, "neighbours": {"Pb1": "3 O at 2.31 Å [PbO₃ trigonal pyramid]", "Pb2": "6 O (3 at 2.17 and 3 at 2.20 Å) [PbO₆ octahedron, angles 82 to 96°]", "O": "3 Pb (1 at 2.17, 1 at 2.20 and 1 at 2.31 Å)"}, "shortest_distances_of_other_pairs_Å": {"Pb–Pb": 3.3}, "lowest_mixture_of_other_formulas": [{"formula": "Pb3O4", "space_group": "Pbam", "share_of_atoms": 0.7, "formation_energy_eV_per_atom": -1.199, "structure_is_from": "the Materials Project"}, {"formula": "PbO2", "space_group": "Pbcn", "share_of_atoms": 0.3, "formation_energy_eV_per_atom": -1.029, "structure_is_from": "the Materials Project"}], "energy_above_that_mixture_meV_per_atom": 33}, "measured": ["Measured on Pb2O3 (monoclinic, P21/c): density 10.05 g/cm³.", "Measured on Pb2O3 (P21/c): density 10.05 g/cm³ (298 K).", "Measured on Pb2O3 (P21/c): formation enthalpy -491.7 kJ/mol (298 K).", "Measured on Pb2O3 (P21/c): volume 15.28 Å³/atom (diffraction)."], "structure": {"cell": {"a": 5.712, "c": 17.947}, "sites": [["Pb", "6c", 0, 0, 0.1242], ["Pb", "6c", 0, 0, 0.3381], ["O", "18f", 0.0082, 0.3648, 0.9338]], "relaxed_in": "r²SCAN+rVV10", "before_relaxation": {"source": "a calculated one from the Open Quantum Materials Database", "space_group": "R-3", "cell": {"a": 5.883, "c": 16.605}, "sites": [["Pb", "6c", 0, 0, 0.1325], ["Pb", "6c", 0, 0, 0.3456], ["O", "18f", 0.0206, 0.3891, 0.9261]]}}, "notes_on_the_results": {"notes": ["DFT reaches this structure both by itself and after a learned potential has taken the relaxation's first steps. No distortion of lower symmetry was looked for, except any that an order of spins or orbitals brings, so the crystal may be unstable against one.", "Through its 3 O, Pb1 shares corners with 6 Pb (Pb–O–Pb 123 to 127°). Through its 6 O, Pb2 shares edges with 3 Pb, and corners with 6 Pb (Pb–O–Pb 123 to 127°).", "The strongest bonds, judged by their lengths, form layers, and the shortest contact between those is Pb–O at 3.13 Å.", "The crystal lies 38 meV per atom above another structure of this formula, one from the Materials Project in space group P2_1/c. That structure has a formation energy of −1.153 eV per atom and 15.3 Å³ per atom, and is listed with 20 atoms in its primitive cell. On its own mesh of k-points, that structure's gap is 1.5 eV in r²SCAN+rVV10. The Materials Project or the COD lists a sample in that space group.", "No moments survive from a start with parallel spins.", "The band gap is indirect, from a point near k = (0.63, −0.4, 0.83) to the zone-boundary point k = (0, 0, 1.5). The least direct gap lies at a point near k = (0.08, −0.06, 1.5). Here k is in the reciprocal axes of the conventional cell."]}, "run_times": {"relaxation_and_ground_state": ["The learned potential PET-MAD, first guess at the structure, which DFT may not use (10 atoms): 15 s on 4 vCPUs (AMD EPYC).", "r²SCAN+rVV10 single point, 3 runs (10 atoms): from 6 s (50 k-points) to 11 s (4×4×4 k-mesh, spin-polarised) on 4 vCPUs (AMD EPYC), summing to 27 s.", "r²SCAN+rVV10 relaxation, 3 runs (10 atoms): from 6 s (50 k-points, 3 steps) to 18 s (4×4×4 k-mesh, 9 steps) on 4 vCPUs (AMD EPYC), summing to 35 s.", "r²SCAN+rVV10 relaxation (10 atoms, 245 k-points, 2 steps): 7 s on 16 vCPUs (AMD EPYC).", "r²SCAN+rVV10 single point with band energies, 3 runs (10 atoms, 4×4×4 k-mesh): from 8 s (bands at 30 k-points) to 13 s (bands at 72 k-points) on 4 vCPUs (AMD EPYC), summing to 31 s.", "r²SCAN+rVV10+SOC single point with band energies (10 atoms, 50 k-points, bands at 12 k-points): 8 s on 16 vCPUs (AMD EPYC).", "Together these used 11 vCPU-minutes."]}}